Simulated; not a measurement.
{"formula": "ScFeBC", "space_group": "P4/nmm", "property": "band gap", "method": {"name": "HSE06, without phonons or spin–orbit coupling", "program": "dft", "known_error": "In our tests HSE06 closed several narrow gaps, of up to 0.3 eV, and an optical one of 0.75 eV. A zero can also be false where the real crystal has a lower symmetry."}, "notes": ["The remaining notes are on the crystal's structure and ground state.", "r²SCAN puts the magnetic metals Cr, Fe and Co too low in energy beside many of their compounds, so one that has been made can seem unstable, most of all where that element is among its competing phases.", "r²SCAN can give a metal moments that are too large, or that the real one lacks, and can choose the wrong order."], "values": {"band_gap_eV": 0.0}, "structure": {"origin_choice": 2, "cell": {"a": 3.344, "c": 7.8}, "sites": [["Sc", "2c", 0.25, 0.25, 0.3498], ["Fe", "2a", 0.75, 0.25, 0], ["B", "2c", 0.25, 0.25, 0.8221], ["C", "2c", 0.25, 0.25, 0.6347]], "relaxed_in": "r²SCAN", "starting_structure": "a calculated one from the Alexandria database"}, "ground_state": {"method": "r²SCAN", "program": "dft", "energy_above_hull_meV_per_atom": 77, "band_gap_eV": 0.0, "magnetic_order": "ferromagnetic"}, "notes_on_the_results": {"notes": ["Neither spin has a gap at the Fermi level in HSE06."]}, "run_times": {"this_property": ["HSE06 single point with band energies (8 atoms, 216 k-points, bands at 10 k-points, spin-polarised): 3.9 min on 16 vCPUs (AMD EPYC).", "HSE06 single point (8 atoms, 216 k-points, spin-polarised): 17 s on 16 vCPUs (AMD EPYC).", "Together these used 66 vCPU-minutes."]}}